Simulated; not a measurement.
{"formula": "TaNi14Si", "space_group": "P4/mmm", "property": "relaxed structure and formation energy", "method": {"name": "r²SCAN", "program": "dft", "known_error": "On magnetic metals in our tests, it missed measured formation enthalpies by 0.08 eV per atom and volumes by 2% on average. Its competing phases and elements may have used any of our builds. Put on one zero, their energies agreed within 0.13 meV per atom in nine of ten, but about one magnetic run in fifty ended in another state."}, "notes": ["A learned potential took the relaxation's first steps, and DFT finished it. No distortion of lower symmetry was looked for, except any that an order of spins or orbitals brings, so the crystal may be unstable against one.", "The hull is built from a list of measured and predicted phases of these elements, in the same method. Most of those were relaxed by a learned potential and then loosely by DFT, which in a few left the potential's cell as it was.", "In our tests the cohesive energies of 22 transition metals missed by 0.4 eV per atom on average, and a compound carries its elements' errors in proportion.", "The states at the Fermi level are averaged over about 0.1 eV.", "A label such as Ni1 counts that element's sites, in the structure's order.", "The formation energy is relative to bcc Ta, ferromagnetic fcc Ni and diamond Si.", "Our list of phases has no other structure of this formula, so none was compared.", "r²SCAN can give a metal moments that are too large, or that the real one lacks, and can choose the wrong order."], "caution": "Some of these results are doubtful; see the notes after them.", "structure": {"cell": {"a": 4.999, "c": 6.982}, "sites": [["Ta", "1a", 0, 0, 0], ["Ni", "1b", 0, 0, 0.5], ["Ni", "1d", 0.5, 0.5, 0.5], ["Ni", "2e", 0, 0.5, 0.5], ["Ni", "2f", 0, 0.5, 0], ["Ni", "8r", 0.2553, 0.2553, 0.253], ["Si", "1c", 0.5, 0.5, 0]], "relaxed_in": "r²SCAN", "before_relaxation": {"source": "a guess, made by putting other elements into a known structure and scaling its cell", "space_group": "P4/mmm", "cell": {"a": 5.047, "c": 7.051}, "sites": [["Ta", "1a", 0, 0, 0], ["Ni", "1b", 0, 0, 0.5], ["Ni", "1d", 0.5, 0.5, 0.5], ["Ni", "2e", 0, 0.5, 0.5], ["Ni", "2f", 0, 0.5, 0], ["Ni", "8r", 0.2513, 0.2513, 0.2474], ["Si", "1c", 0.5, 0.5, 0]]}}, "values": {"formation_energy_eV_per_atom": -0.142, "energy_above_hull_meV_per_atom": 53, "cohesive_energy_eV_per_atom": 5.0, "band_gap_eV": 0.0, "states_at_fermi_level_per_eV_per_atom": 0.81, "unenhanced_sommerfeld_coefficient_mJ_per_K2_per_mol_of_atoms": 1.92, "density_g_per_cm3": 9.81, "volume_Å3_per_atom": 10.91, "magnetic_order": "ferromagnetic", "kind_of_order_is_decided_in_this_method": false, "net_moment_μB_per_formula_unit": 5.99, "formation_energy_with_spin_orbit_eV_per_atom": -0.143, "band_gap_with_spin_orbit_eV": 0.0, "states_at_fermi_level_with_spin_orbit_per_eV_per_atom": 0.82, "dimensions_of_bonding": 3, "is_polar": false, "nearest_neighbours_Å": {"Ni–Ni": 2.44, "Ni–Si": 2.47, "Ta–Ni": 2.5}, "neighbours": {"Ta": "12 Ni (4 at 2.50 and 8 at 2.53 Å) [cuboctahedron]", "Ni1 and Ni3": "12 Ni at 2.47 to 2.50 Å [cuboctahedron]", "Ni2": "12 Ni (8 at 2.44 and 4 at 2.50 Å) [cuboctahedron]", "Ni4": "8 Ni at 2.50 Å, 2 Ta at 2.50 Å and 2 Si at 2.50 Å [cuboctahedron]", "Ni5": "10 Ni at 2.44 to 2.55 Å, 1 Si at 2.47 Å and 1 Ta at 2.53 Å [cuboctahedron]", "Si": "12 Ni (8 at 2.47 and 4 at 2.50 Å) [cuboctahedron]"}, "shortest_distances_of_other_pairs_Å": {"Ta–Si": 3.54}, "lowest_mixture_of_other_formulas": [{"formula": "Ni", "share_of_atoms": 0.5}, {"formula": "Ni3Si", "space_group": "Pm-3m", "share_of_atoms": 0.25, "formation_energy_eV_per_atom": -0.437, "structure_is_from": "the Materials Project"}, {"formula": "TaNi3", "space_group": "I4/mmm", "share_of_atoms": 0.25, "formation_energy_eV_per_atom": -0.341, "structure_is_from": "the Materials Project"}], "energy_above_that_mixture_meV_per_atom": 53}, "notes_on_the_results": {"notes": ["The values with spin–orbit coupling rest on a further run, with no atom moved and the spins started along c. All the others leave it out. The coupling's change in the states at the Fermi level is only rough, above all near a band's edge, since its tetrahedra aren't corrected for the bands' curvature.", "The magnetic order is undecided, since the lowest states are too close to rank with confidence.", "The search for the ground state has two passes, and its times and messages cover both. That descent is used where it ends clearly lower. The competing phases had no such descent, so a magnetic one may have a lower state too, which would raise the crystal against it.", "The filling of the orbitals can lower the symmetry, and so split sites and k-points that would be equivalent. The space group, polarity and names of k-points here are those of the structure with any slight distortion averaged out. To within 0.01 Å, the relaxed atoms themselves have the space group Pmmm."]}, "run_times": {"relaxation_and_ground_state": ["The learned potential PET-OMat, first guess at the structure, which DFT may not use (16 atoms): 11 s on 4 vCPUs (AMD EPYC).", "r²SCAN single point, 12 runs (16 atoms, spin-polarised): from 66 s to 16 min (both of those: 200 k-points, light settings) on 4 vCPUs (Intel Xeon), summing to 77 min.", "r²SCAN single point, 13 runs (16 atoms, spin-polarised): from 79 s (245 k-points, light settings) to 14 min (200 k-points, light settings) on 16 vCPUs (Intel Xeon), summing to 58 min.", "r²SCAN relaxation (16 atoms, 216 k-points, spin-polarised, 5 steps): 2.1 min on 16 vCPUs (Intel Xeon).", "r²SCAN relaxation (16 atoms, 216 k-points, spin-polarised, 5 steps): 6.4 min on 4 vCPUs (Intel Xeon).", "r²SCAN single point, 2 runs (16 atoms, 245 k-points, light settings): 24 s and 47 s (spin-polarised) on 4 vCPUs (Intel Xeon).", "r²SCAN single point, 3 runs: from 24 s (32 atoms, 100 k-points, spin-polarised, light settings) to 2.3 min (32 atoms, 588 k-points, spin-polarised) on 16 vCPUs (Intel Xeon), summing to 3.1 min.", "r²SCAN single point, with its SCF unconverged, 6 runs (16 atoms, spin-polarised, light settings): from 7.7 min (245 k-points) to 24 min (200 k-points) on 4 vCPUs (Intel Xeon), summing to 1.9 h.", "r²SCAN relaxation, 2 runs: 20 s (16 atoms, 216 k-points, 7 steps) and 4.3 min (32 atoms, 588 k-points, spin-polarised, 5 steps) on 16 vCPUs (Intel Xeon).", "r²SCAN search for the lowest filling of the orbitals, 14 runs (16 atoms, spin-polarised): from 51 s to 16 min (both of those: 200 k-points, light settings) on 4 vCPUs (Intel Xeon), summing to 47 min.", "r²SCAN relaxation, 2 runs (16 atoms, 216 k-points, spin-polarised, 4 steps): 2.0 to 2.5 min each on 4 vCPUs (Intel Xeon).", "r²SCAN relaxation, 5 runs (spin-polarised): from 91 s (16 atoms, 1,232 k-points, 2 steps) to 7.0 min (32 atoms, 616 k-points, 4 steps) on 16 vCPUs (Intel Xeon), summing to 18 min.", "r²SCAN single point, 54 runs (light settings): from 14 s (16 atoms, 200 k-points) to 8.5 min (32 atoms, 100 k-points, spin-polarised) on 4 vCPUs (Intel Xeon), summing to 2.6 h.", "r²SCAN single point with band energies (16 atoms, 1,232 k-points, bands at 246 k-points, spin-polarised): 1.8 min on 16 vCPUs (Intel Xeon).", "r²SCAN single point with density of states (16 atoms, 108 k-points, 864-point k-mesh for the density of states, spin-polarised): 2.2 min on 4 vCPUs (Intel Xeon).", "r²SCAN+SOC single point with density of states (16 atoms, 108 k-points, 864-point k-mesh for the density of states): 5.9 min on 16 vCPUs (Intel Xeon).", "Together these used 52 vCPU-hours."]}}